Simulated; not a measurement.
{"formula": "Ga4SbAs3", "space_group": "P-43m", "property": "point defect", "of": {"defect": "Si on Ga's site"}, "method": {"name": "HSE06 supercell at one k-point, with the atoms relaxed from where r²SCAN+rVV10 left them after a search in PBEsol, and corrected for its size, with r²SCAN+rVV10's changes of energy in a larger supercell of 96 atoms", "program": "VASP 6.6.1, with our DFT code for the band gap and the permittivities, and pydefect 0.10.1 for the correction", "known_error": "Twenty donors' levels were 0.13 eV from measured ones on average, but the eight deeper than 0.1 eV were 0.3 off and the worst 1.2; those tests had no larger supercell and no relaxation in the hybrid."}, "notes": ["Only the nearest neighbours are listed, so longer bonds may be left out.", "A shallow level's depth isn't the hybrid's own, since the model takes its mass and permittivity from the study in r²SCAN.", "The remaining notes are on the crystal's structure and ground state.", "With spin–orbit coupling a gap in r²SCAN+rVV10 is usually too narrow, so it needn't be nearer the real one than the gap without."], "caution": "Some of these results are doubtful; see the notes after them.", "values": {"host_band_gap_eV": 0.84, "stable_charges": [1, 0], "transition_levels": [{"charges": "+1/0", "above_valence_band_eV": 0.84, "below_conduction_band_eV": 0.0, "kind": "shallow donor"}]}, "structure": {"cell": {"a": 5.764}, "sites": [["Ga", "4e", 0.2584, 0.2584, 0.2584], ["Sb", "1a", 0, 0, 0], ["As", "3c", 0, 0.5, 0.5]], "relaxed_in": "r²SCAN+rVV10", "starting_structure": "an ordered model of a disordered alloy, made by putting other elements into a structure from the Materials Project or the Crystallography Open Database and relaxing it with the learned potential PET-OMat"}, "ground_state": {"method": "r²SCAN+rVV10", "program": "our DFT code", "energy_above_hull_meV_per_atom": 29, "magnetic_order": "none"}, "notes_on_the_results": {"notes": ["Charges from +1 to −1 were calculated, in a supercell of 48 atoms whose images lie 10.0 Å apart. There, at one mean-value k-point, away from Γ, VASP relaxed ten defect structures with PBEsol, and then, with r²SCAN+rVV10, the best at each charge that the defect held. A relaxation stops, often at its first step in the second functional, once it is predicted to gain under 4 meV more in the first or 8 meV in the second, and that gain is counted. One that runs out of steps may have up to 50 meV left. The size correction (after Kumagai and Oba) uses a static permittivity of 13.4, from our DFT code's perturbation theory with r²SCAN. That functional gives this crystal a direct gap of only 0.49 eV, so the permittivity is a rough one, from a coarse k-mesh that avoids the points of high symmetry.", "VASP then relaxed the perfect cell and three of the defect's structures in HSE06, on the same lattice but without dispersion forces. The perfect cell's atoms moved by up to 0.01 Å, which gained 0.00 eV, and the defect's structures were given the same moves beforehand. The valence-band top is the perfect cell's highest level, moved by r²SCAN's step from its k-point to the true top. The gap of 0.84 eV is HSE06's by our DFT code on r²SCAN's structure, plus the 0.01 eV by which relaxing widened it at the cell's k-point. These values leave out spin–orbit coupling, which narrows the ground state's gap by 0.14 eV.", "With r²SCAN+rVV10, VASP also relaxed the states that are stable or nearly so in a larger supercell, of 96 atoms whose images lie 14.1 Å apart, and corrected them likewise. That changed their energies by 0.00 eV at +1. HSE06 wasn't run in that cell, and its energies at those charges are given the same changes.", "As the Fermi level rises through the gap, the defect's charge goes from +1 to 0. (+1/0) is shallow: no deeper state of its electron was found, and a hydrogen-like model with a calculated band mass of 0.075 free-electron masses binds it by under 0.01 eV. No negative state was found to be stable in the gap.", "Counting from the valence-band top, the study from r²SCAN+rVV10's energies, in HSE06's gap of 0.83 eV on r²SCAN's structure, has (+1/0) shallow, under 0.01 eV from the conduction-band bottom by a hydrogen-like model.", "At a charge of +1, it has 3 As at 2.41 Å and 1 Sb at 2.54 Å, where Ga had 3 As at 2.47 Å and 1 Sb at 2.58 Å.", "The defect's own relaxation in HSE06 gained 0.00 eV at +1, 0.01 eV at 0 and 0.01 eV at −1.", "The remaining notes are on the crystal's structure and ground state.", "In r²SCAN+rVV10, a gap as narrow as this crystal's is often half the real one, or less."]}, "run_times": {"this_property": ["Our DFT code, r²SCAN single point, 2 runs (8 atoms): 6 s (54 k-points) and 8 s (256 k-points) on 4 vCPUs (AMD EPYC).", "Our DFT code, r²SCAN single point with band energies, 3 runs (8 atoms): from 4 s (5×5×5 k-mesh, bands at 4 k-points) to 14 s (128 k-points, bands at 48 k-points) on 4 vCPUs (AMD EPYC), summing to 25 s.", "Our DFT code, HSE06 single point with band energies (8 atoms, 5×5×5 k-mesh, bands at 1 k-point): 26 s on 16 vCPUs (AMD EPYC).", "Our DFT code, r²SCAN DFPT permittivity and Born charges with their ground state (8 atoms, 54 k-points): 3.7 min on 4 vCPUs (Intel Xeon Platinum 8259CL).", "Our DFT code, r²SCAN DFPT Γ-point phonons with their ground state (8 atoms, 54 k-points): 6.3 min on 4 vCPUs (AMD EPYC 9R45).", "pydefect, finite-size charge corrections, 12 runs: 2 to 3 s each on 4 vCPUs (AMD EPYC), summing to 26 s.", "Its runs, timed or not, include those on the perfect crystal, and the semilocal search for the defect's structures."]}}